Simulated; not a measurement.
{"formula": "Rb(NH3)2Br", "space_group": "C2/c", "property": "refractive index and optical absorption", "method": {"name": "r²SCAN+rVV10 by independent particles, moved to HSE06's gap, without excitons, local fields, phonons or spin–orbit coupling", "program": "dft", "known_error": "In our tests on 54 crystals with direct gaps over 1.2 eV, it missed the refractive index measured below the gap by 3% on average, while Abbe numbers were about a quarter too high, and absorption near the edge was often only half the measured."}, "notes": ["The onsets rest on HSE06's gap, which is too narrow in such halides, and leave out excitons, which lower a real edge and so take back part of that error. In our tests on five, that gap lay from 1.5 eV under the measured edge of absorption to 0.3 above it.", "The remaining notes are on the crystal's structure and ground state.", "The gap in r²SCAN+rVV10 is typically 20 to 30% too narrow, by our tests."], "caution": "Some of these results are doubtful; see the notes after them.", "structure": {"cell": {"a": 11.295, "b": 8.3, "c": 7.039, "beta": 127}, "sites": [["Rb", "4e", 0, 0.2097, 0.25], ["N", "8f", 0.2068, 0.4512, 0.26], ["H", "8f", 0.1215, 0.4468, 0.0831], ["H", "8f", 0.2139, 0.4339, 0.8162], ["H", "8f", 0.2024, 0.0691, 0.7353], ["Br", "4e", 0, 0.7994, 0.25]], "relaxed_in": "r²SCAN+rVV10", "starting_structure": "a calculated one from the Alexandria database"}, "values": {"refractive_index_at_long_wavelengths": 1.59, "electronic_permittivity": 2.53, "refractive_index_at_589_nm": 1.61, "refractive_index_at_589_nm_by_polarisation": {"at 54° from c": 1.6, "along b": 1.61, "at 17° from a": 1.62}, "birefringence_at_long_wavelengths": 0.025, "birefringence_at_589_nm": 0.027, "abbe_number": 44, "onset_of_direct_absorption_at_1_per_μm_eV": 5.53, "onset_above_band_gap_eV": 0.15, "onset_of_direct_absorption_at_10_per_μm_eV": 6.56, "direct_absorption_at_589_nm_per_μm": 0, "efficiency_of_an_ideal_solar_cell_0.5_μm_thick_by_direct_absorption_percent": 0.0}, "ground_state": {"method": "r²SCAN+rVV10", "program": "dft", "energy_above_hull_meV_per_atom": 16, "magnetic_order": "none"}, "notes_on_the_results": {"notes": ["Every transition is moved up by 0.74 eV, which makes the least direct gap 5.38 eV, as in HSE06. That is also its band gap.", "The transition across r²SCAN+rVV10's least direct gap, at Γ, is allowed: its Kane energy 2|p|²/m is 1.27 eV, as a mean over polarisations.", "Some polarisation reaches 1 per μm at 5.40 eV, and at 5.70 eV all of them do, a spread of 0.30 eV. The first polarisation lies nearly perpendicular to the bc plane and the last at 6° from c, 80° apart.", "Up to 12 eV, the mean ε₂, smoothed by 0.1 eV, has a peak of 3.0 at 9.0 eV.", "Spin–orbit coupling, which is left out, narrows the band gap by 0.08 eV, and may move the onsets by as much.", "The remaining notes are on the crystal's structure and ground state.", "The crystal's relaxation moved far from the starting structure.", "The crystal's strongest bonds, judged by their lengths, formed chains before its relaxation, and now form a three-dimensional network."]}, "run_times": {"this_property": ["HSE06 single point with band energies (20 atoms, 3×3×3 k-mesh, bands at 5 k-points): 11 s on 16 vCPUs (Intel Xeon).", "r²SCAN+rVV10 single point with independent-particle optics (20 atoms, 60 k-points, 90 bands, k·p interpolation between the k-points): 52 s on 4 vCPUs (Intel Xeon).", "r²SCAN+rVV10 single point with independent-particle optics (20 atoms, 60 k-points, 1 k-point for the optics, 37 empty bands): 29 s on 4 vCPUs (Intel Xeon).", "Together these used 8.3 vCPU-minutes."]}}